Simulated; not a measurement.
{"step": "cyclo[C(CH2CH3)(SiH2)CHCHCHCH]* → cyclo[C(CH2CH3)(SiH)CHCHCHCH]* + H*", "face": "NiSi₂(111)", "about": "Part of a network of reactions for the thermal atomic layer deposition of NiSi2 on itself. The slab was cut from the crystal at rev-vdW-DF2's lattice (a = 5.437 Å), and is 10.9 Å thick, with its lowest 50% of atoms held and Si outermost. In rev-vdW-DF2 it had the lowest surface energy of 18 endings of 9 low-index faces that aren't polar, each in its smallest cell, at chemical potentials midway between those of the film's equilibria with its two neighbouring solids. In rev-vdW-DF2's tests of this slab with Cl, CO and an adatom, a finer k-mesh than the energies' moved an energy of adsorption by up to 0.02 eV (2.5%), a wider cell (where the site was the same) by 0.009 eV (1.1%), and more held layers by 0.01 eV (1.2%), where the percentages are of those energies' mean size.", "method": "Plane-wave PAW DFT in our DFT code. rev-vdW-DF2 made the structures and vibrations, from starts that learned potentials proposed, and r²SCAN+rVV10, optB88-vdW and RPBE are single points on those structures. optB88-vdW is close kin to rev-vdW-DF2, so their agreement shows little, and RPBE has no dispersion, so it binds large fragments too weakly. A star marks what is adsorbed. Each fragment is alone in its cell on a clean face, where a film that grows is crowded and rough. Energies are electronic, with no zero-point energy unless they say so. The slab is Ni36Si72, with its lowest 54 atoms held, in a cell of 1.15 nm² by 30 Å, with a dipole correction. Its k-mesh is 2×2 shifted for structures and 3×3 shifted for energies, which are extrapolated from a Gaussian smearing of 0.2 eV. Each energy had a search for lower electronic states. rev-vdW-DF2's also tested for a magnet, and the other methods have spin only where it found one. Wavenumbers are with the slab held still, so by the reduced mass the stretch of a bond to one of its atoms is too low, by up to about half where that atom is much the lighter. Reactants and products are each at their lowest found, and apart, from runs that aren't among those timed here. Atoms count as bonded within 1.22 times the sum of their covalent radii plus 0.1 Å, and hollows of different stacking aren't told apart.", "search": "The learned potential PET-MAD began 18 scans and 40 guesses with the bonds half made, and refined the lowest, which it also tried at 24 other places. Another learned potential climbed from 32 copies of the lowest tops. DFT tried 4 of the lowest paths, and a lower one may exist. Moves between sites and conformers are taken to be faster than the step. One calculator jumped between all these structures, which is the likely cause of any warning on its trajectory's energy.", "known_errors": ["Against 15 barriers of small molecules on Ru, Rh, Ir and NiAl, derived from measurements (three are those of functionals that match molecular beams, one of them RPBE), the mean absolute error was 0.41 eV (46% of the mean size) in rev-vdW-DF2, 0.50 (55%) in r²SCAN+rVV10, 0.35 (39%) in optB88-vdW and 0.16 (18%) in RPBE. On average rev-vdW-DF2 put the 7 from the gas 0.56 eV (77%) too low, the 5 splittings on the surface 0.29 eV (31%) too low and the 3 recombinations 0.28 eV (22%) too high. In rev-vdW-DF2, 29 differences between them of over 0.2 eV (0.87 on average) were 58% off, and 86% had the right sign. So rev-vdW-DF2 missed our pass mark (0.2 eV and 25%, with differences under 50% off and 85% right in sign). RPBE met it. Trends between faces are barely tested. No measured case had a halogen, a precursor or a large ligand, or was on Mo or a silicide.", "A random 162 steps were searched again on PET-MAD alone, about three times as hard and from another seed. In rev-vdW-DF2 its top was over 0.1 eV lower (about 14% of a typical barrier) in 24, and that much higher in 11. Only 10 of the lower ones were converged saddles that lead to the products, and those were at most 0.5 eV lower.", "As a test of the program alone, VASP made r²SCAN+rVV10 single points on the same structures for 1099 steps of smaller fragments without spin. Its barriers differed from our DFT code's by a mean 0.004 eV (0.6% of their mean size), and by at most 0.03."], "outcome": "The top is a saddle that was converged on DFT's forces, with a negative curvature along its mode. DFT relaxations from its two sides gave the structures before and after it. Those could stop at 0.05 eV/Å, so either may be a shelf and no true minimum.", "top_above_the_reactants_eV": {"rev-vdW-DF2": 0.42, "r²SCAN+rVV10": 0.49, "optB88-vdW": 0.51, "RPBE": 0.35, "range": "0.16 eV, 36% of their mean size (0.09 eV without RPBE)"}, "reaction_energy_eV": {"rev-vdW-DF2": -0.28, "r²SCAN+rVV10": -0.37, "optB88-vdW": -0.24, "RPBE": -0.3, "range": "0.13 eV, 44% of their mean size (0.13 eV without RPBE)", "signs": "agree"}, "rates": {"about": "By transition-state theory, at kT/h over the highest in free energy of the top and the two sides, with no tunnelling, diffusion or count of equivalent paths. Where two fragments meet, a constant is per site, and is to be multiplied by both coverages. The adsorbate's atoms vibrate harmonically on a rigid slab, with imaginary modes and those under 50 cm⁻¹ raised to that, which understates the entropy of what is loosely bound.", "°C": [200, 300, 400], "forward": {"rev-vdW-DF2_zero_point_change_to_the_top_eV": -0.07, "rev-vdW-DF2_prefactor_over_the_top_at_300_°C_per_s": "1.1e+13", "log10_rate_constant_per_s": {"rev-vdW-DF2": [9.2, 9.9, 10.4], "r²SCAN+rVV10": [8.6, 9.4, 10.0], "optB88-vdW": [8.4, 9.2, 9.8], "RPBE": [10.0, 10.6, 11.0], "range": [1.6, 1.4, 1.2], "range_without_RPBE": [0.8, 0.7, 0.6]}}, "backward": {"rev-vdW-DF2_zero_point_change_to_the_top_eV": -0.02, "rev-vdW-DF2_prefactor_over_the_top_at_300_°C_per_s": "8.1e+12", "log10_rate_constant_per_s": {"rev-vdW-DF2": [5.6, 6.9, 7.8], "r²SCAN+rVV10": [4.0, 5.6, 6.7], "optB88-vdW": [5.2, 6.6, 7.5], "RPBE": [6.2, 7.4, 8.2], "range": [2.2, 1.8, 1.5], "range_without_RPBE": [1.6, 1.3, 1.1]}}}, "in_rev-vdW-DF2": {"apart": {"cyclo[C(CH2CH3)(SiH2)CHCHCHCH]*": "Si to 1 Si; C to 1 Si (×2)", "cyclo[C(CH2CH3)(SiH)CHCHCHCH]*": "Si to 1 Ni and 2 Si; C to 1 Si (×2)", "H*": "H to 1 Si"}, "along_the_path": {"before": {"eV_against_the_top_on_the_structures_mesh": -0.08, "parting_Si9–H11_Å": 1.51, "bonded": "Si to 1 Ni and 1 Si; C to 1 Si (×2)"}, "top": {"eV_against_the_top_on_the_structures_mesh": 0.0, "parting_Si9–H11_Å": 1.59, "bonded": "Si to 1 Ni and 2 Si; C to 1 Si (×2)"}, "after": {"eV_against_the_top_on_the_structures_mesh": -0.48, "parting_Si9–H11_Å": 2.85, "bonded": "Si to 1 Ni and 1 Si; H to 1 Si; C to 1 Si (×2)"}}, "at_the_top": {"bonds_to_the_slab_Å": {"Si9–Ni(s)": [2.31], "Si9–Si(s)": [2.63, 2.74], "C12–Si(s)": [1.96], "C14–Si(s)": [2.0]}, "own_bonds_Å": {"C1–C5": 1.53, "C5–C8": 1.55, "C8–Si9": 1.95, "Si9–H10": 1.5, "Si9–H11": 1.59, "C8–C12": 1.56, "C12–C14": 1.59, "C14–C16": 1.49, "C8–C18": 1.5, "C16–C18": 1.34}, "bader_charge_e": -1.0, "bader_charges_e": {"C1": 0.03, "C5": 0.06, "C8": -0.57, "Si9": 1.85, "C12": -0.58, "C14": -0.52, "C16": -0.03, "C18": -0.06}, "work_function_eV": {"clean": 4.74, "with_it": 4.13}, "d_band_centre_of_the_bonded_atoms_when_clean_eV": -2.67, "largest_move_of_a_slab_atom_Å": 0.29, "wavenumbers_cm-1": "147i 51 98 109 114 158 193 197 238 258 333 354 386 409 464 473 568 624 690 718 751 763 771 838 860 895 911 927 969 994 1039 1048 1071 1083 1111 1134 1176 1215 1281 1304 1325 1360 1425 1443 1450 1568 1620 2083 2889 2912 2937 2945 2946 3008 3016 3070 3091", "structure_Å": "C1 0.00 0.00 4.84; H2 -0.28 0.96 4.38; H3 -0.89 -0.39 5.36; H4 0.77 0.21 5.60; C5 0.53 -1.00 3.81; H6 0.84 -1.92 4.32; H7 1.44 -0.59 3.33; C8 -0.49 -1.36 2.70; Si9 0.26 -2.81 1.64; H10 0.00 -4.14 2.29; H11 1.83 -2.82 1.85; C12 -0.91 -0.15 1.81; H13 -0.55 0.79 2.27; C14 -2.50 -0.12 1.83; H15 -2.85 0.87 2.18; C16 -2.86 -1.21 2.77; H17 -3.90 -1.43 3.02; C18 -1.80 -1.89 3.23; H19 -1.85 -2.74 3.90; Ni(s) 0.16 -2.45 -0.64; Si(s) -1.81 -3.60 0.02; Si(s) 2.17 -3.54 -0.01; Si(s) -0.01 -0.16 0.06; Si(s) -3.47 -0.21 0.07"}}, "run_times": ["a search for a fragment's poses with the learned potential PET-MAD (127 atoms): 1,151 s on 16 vCPUs (Intel Xeon).", "a search for a step's saddles with the learned potential PET-MAD (127 atoms): 2,175 s on 16 vCPUs (Intel Xeon).", "rev-vdW-DF2 search for a saddle and its ends in our DFT code, with the learned potential PET-MAD choosing the steps, 2 runs (127 atoms): 1,197 to 1,827 s each on 16 vCPUs (Intel Xeon).", "rev-vdW-DF2 relaxation of a slab in our DFT code (108 atoms): 33 s on 16 vCPUs (AMD EPYC).", "rev-vdW-DF2 single point on a slab in our DFT code, with a search for lower electronic states, 3 runs (108 to 127 atoms): 26 to 1,244 s each on 16 vCPUs (AMD EPYC, Intel Xeon).", "r²SCAN+rVV10 single point on a slab in our DFT code, with a search for lower electronic states, 2 runs (108 to 127 atoms): 154 to 195 s each on 16 vCPUs (AMD EPYC).", "optB88-vdW single point on a slab in our DFT code, with a search for lower electronic states, 2 runs (108 to 127 atoms): 47 to 90 s each on 16 vCPUs (AMD EPYC).", "RPBE single point on a slab in our DFT code, with a search for lower electronic states, 2 runs (108 to 127 atoms): 34 to 50 s each on 16 vCPUs (AMD EPYC).", "searches for saddles and their ends with a learned potential, and not DFT (127 atoms): 39 s on one shared H100.", "rev-vdW-DF2 force constants of an adsorbate by finite differences in our DFT code, 4 runs (127 atoms): 504 to 841 s each on 16 vCPUs (AMD EPYC, Intel Xeon)."]}